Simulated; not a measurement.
{"formula": "NiCo5Te8", "space_group": "F-43m", "property": "relaxed structure and formation energy", "method": {"name": "r²SCAN", "program": "dft", "known_error": "On magnetic metals in our tests, it missed measured formation enthalpies by 0.08 eV per atom and volumes by 2% on average. Its competing phases and elements may have used any of our builds. Put on one zero, their energies agreed within 0.13 meV per atom in nine of ten, but about one magnetic run in fifty ended in another state."}, "notes": ["A learned potential took the relaxation's first steps, and DFT finished it. No distortion of lower symmetry was looked for, except any that an order of spins or orbitals brings, so the crystal may be unstable against one.", "The values with spin–orbit coupling rest on a further run, with no atom moved and the spins started along c. All the others leave it out.", "The hull is built from a list of measured and predicted phases of these elements, in the same method. Most of those were relaxed by a learned potential and then loosely by DFT, which in a few left the potential's cell as it was.", "In our tests the cohesive energies of 22 transition metals missed by 0.4 eV per atom on average, and a compound carries its elements' errors in proportion.", "The states at the Fermi level are averaged over about 0.1 eV.", "A label such as Co1 counts that element's sites, in the structure's order.", "The formation energy is relative to ferromagnetic fcc Ni, ferromagnetic fcc Co (lower in r²SCAN than its usual form) and trigonal Te.", "Our list of phases has no other structure of this formula, so none was compared.", "r²SCAN can give a metal moments that are too large, or that the real one lacks, and can choose the wrong order.", "r²SCAN puts the magnetic metals Cr, Fe and Co too low in energy beside many of their compounds, so this crystal's energy above the hull may be too high."], "structure": {"cell": {"a": 10.603}, "sites": [["Ni", "4a", 0, 0, 0], ["Co", "4c", 0.25, 0.25, 0.25], ["Co", "16e", 0.6256, 0.6256, 0.6256], ["Te", "16e", 0.385, 0.385, 0.385], ["Te", "16e", 0.8658, 0.8658, 0.8658]], "relaxed_in": "r²SCAN", "before_relaxation": {"source": "a guess, made by putting other elements into another crystal's structure, and relaxing or resizing it with learned potentials", "space_group": "F-43m", "cell": {"a": 10.565}, "sites": [["Ni", "4a", 0, 0, 0], ["Co", "4c", 0.25, 0.25, 0.25], ["Co", "16e", 0.6252, 0.6252, 0.6252], ["Te", "16e", 0.3842, 0.3842, 0.3842], ["Te", "16e", 0.866, 0.866, 0.866]]}}, "values": {"formation_energy_eV_per_atom": -0.127, "energy_above_hull_meV_per_atom": 34, "cohesive_energy_eV_per_atom": 3.44, "band_gap_eV": 0.0, "states_at_fermi_level_per_eV_per_atom": 0.38, "unenhanced_sommerfeld_coefficient_mJ_per_K2_per_mol_of_atoms": 0.89, "density_g_per_cm3": 7.66, "volume_Å3_per_atom": 21.29, "magnetic_order": "ferromagnetic", "kind_of_order_is_decided_in_this_method": true, "net_moment_μB_per_formula_unit": 1.24, "formation_energy_with_spin_orbit_eV_per_atom": -0.12, "band_gap_with_spin_orbit_eV": 0.0, "states_at_fermi_level_with_spin_orbit_per_eV_per_atom": 0.4, "dimensions_of_bonding": 3, "is_polar": false, "nearest_neighbours_Å": {"Ni–Te": 2.47, "Co–Te": 2.48}, "neighbours": {"Ni": "4 Te at 2.47 Å [NiTe₄ tetrahedron]", "Co1": "4 Te at 2.48 Å [CoTe₄ tetrahedron]", "Co2": "6 Te (3 at 2.55 and 3 at 2.56 Å) [CoTe₆ octahedron, angles 85 to 95°]", "Te1": "4 Co (1 at 2.48 and 3 at 2.56 Å)", "Te2": "1 Ni at 2.47 Å and 3 Co at 2.55 Å"}, "shortest_distances_of_other_pairs_Å": {"Co–Co": 3.73}, "lowest_mixture_of_other_formulas": [{"formula": "NiCo2Te4", "space_group": "Fd-3m", "share_of_atoms": 0.5, "formation_energy_eV_per_atom": -0.179, "structure_is_by_analogy": true}, {"formula": "CoTe2", "space_group": "Pnnm", "share_of_atoms": 0.429, "formation_energy_eV_per_atom": -0.167, "structure_is_from": "the Materials Project"}, {"formula": "Co", "share_of_atoms": 0.071}], "energy_above_that_mixture_meV_per_atom": 34}, "notes_on_the_results": {"notes": ["Through its 4 Te, Ni shares corners with 12 Co. Through its 4 Te, Co1 shares corners with 12 Co (Co–Te–Co 122°). Through its 6 Te, Co2 shares edges with 6 Co, and corners with 3 Ni and 3 Co (Co–Te–Co 122°).", "The relaxed crystal is itself among the listed phases, one built by analogy with a form of NiCo₅S₈."]}, "run_times": {"relaxation_and_ground_state": ["The learned potential PET-OMat, first guess at the structure, which DFT may not use (14 atoms): 7 s on 4 vCPUs (AMD EPYC).", "r²SCAN single point, 11 runs (14 atoms): from 11 s (5×5×5 k-mesh, light settings) to 45 s (256 k-points, spin-polarised, light settings) on 4 vCPUs (AMD EPYC), summing to 5.2 min.", "r²SCAN single point, 9 runs (spin-polarised): from 16 s (14 atoms, 7×7×7 k-mesh) to 3.3 min (56 atoms, 64 k-points, light settings) on 16 vCPUs (AMD EPYC), summing to 8.9 min.", "r²SCAN relaxation, 6 runs (spin-polarised): from 16 s (14 atoms, 5×5×5 k-mesh, 3 steps) to 60 s (28 atoms, 64 k-points, 7 steps) on 16 vCPUs (AMD EPYC), summing to 3.5 min.", "r²SCAN relaxation (14 atoms, 5×5×5 k-mesh, 6 steps): 35 s on 4 vCPUs (AMD EPYC).", "r²SCAN single point, 2 runs (14 atoms, spin-polarised, light settings): 97 s (128 k-points) and 2.1 min (5×5×5 k-mesh) on 4 vCPUs (AMD EPYC).", "r²SCAN single point with band energies (14 atoms, 7×7×7 k-mesh, bands at 47 k-points, spin-polarised): 32 s on 16 vCPUs (AMD EPYC).", "r²SCAN single point with density of states (14 atoms, 4×4×4 k-mesh, 8×8×8 k-mesh for the density of states, spin-polarised): 19 s on 16 vCPUs (AMD EPYC).", "r²SCAN+SOC single point with density of states (14 atoms, 4×4×4 k-mesh, 8×8×8 k-mesh for the density of states): 60 s on 16 vCPUs (AMD EPYC).", "Together these used 4.5 vCPU-hours."]}}